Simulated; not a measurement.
{"material": "amorphous Fe₅₅Y₂₀B₁₃Si₁₂", "nominal_atomic_percent": {"B": 13.0, "Fe": 55.0, "Si": 12.0, "Y": 20.0}, "how_its_cells_were_made": "The learned potential PET-OMat-S 1.0 cooled 4 melts of about 100 atoms (starting temperature 3100 to 3500 K) at 86 to 96 K/ps, with its pressure corrected to DFT's, to 45% of their starting temperature, and then to 300 K in a few ps. VASP, in r²SCAN at one k-point, with collinear spin from a ferromagnetic start, then relaxed each glass's atoms and volume at 0 K. So fast a quench leaves more disorder than a real glass has, and the composition may really crystallise or unmix.", "cell": "Number 4 of 4. One cell's values scatter about the glass's.", "atoms_in_the_cell": {"B": 13, "Fe": 56, "Si": 12, "Y": 21}, "structure": {"method": "A learned potential's quench, relaxed in r²SCAN by VASP.", "cubic_cell_side_angstrom": 11.54, "positions_angstrom": {"B": [[7.23, 7.5, 7.55], [0.14, 2.99, 1.33], [11.39, 10.61, 0.53], [9.31, 11.38, 3.24], [5.38, 7.96, 4.89], [8.36, 6.62, 8.95], [9.97, 8.69, 7.33], [5.55, 5.86, 1.4], [6.43, 4.45, 0.6], [4.73, 2.94, 7.09], [4.97, 8.88, 1.79], [5.62, 11.42, 7.53], [10.49, 3.69, 0.19]], "Fe": [[7.33, 0.92, 6.69], [5.36, 10.29, 5.7], [4.72, 9.97, 0.07], [1.6, 0.02, 6.87], [1.7, 1.76, 2.66], [6.63, 6.26, 5.4], [9.52, 9.78, 10.79], [5.26, 11.14, 2.05], [10.68, 10.16, 8.63], [4.42, 4.22, 0.88], [6.76, 2.73, 10.87], [6.75, 9.55, 10.45], [9.85, 9.48, 3.63], [3.62, 1.21, 7.91], [5.24, 7.35, 6.96], [9.41, 4.92, 8.34], [10.34, 7.4, 9.39], [11.23, 11.1, 2.55], [8.45, 3.89, 0.8], [6.02, 7.36, 2.94], [7.06, 5.41, 7.68], [1.17, 4.09, 2.95], [3.2, 11.07, 5.0], [6.15, 9.43, 8.03], [9.58, 5.65, 11.17], [4.14, 1.13, 3.46], [4.77, 4.95, 6.65], [11.33, 5.05, 9.8], [5.05, 11.11, 9.51], [9.36, 2.51, 6.98], [4.96, 1.13, 5.99], [5.23, 5.64, 10.74], [6.42, 7.24, 9.42], [5.77, 1.74, 8.45], [2.13, 3.46, 0.84], [5.43, 4.03, 8.85], [4.95, 3.2, 4.78], [0.66, 0.99, 0.74], [0.41, 2.66, 10.6], [10.53, 8.11, 5.5], [3.57, 8.62, 5.93], [7.49, 4.98, 10.15], [7.57, 6.2, 1.02], [3.71, 10.38, 7.49], [0.21, 9.22, 10.49], [0.14, 1.95, 6.3], [0.56, 5.18, 0.49], [9.07, 6.85, 6.89], [4.58, 9.37, 3.67], [10.98, 1.07, 8.32], [6.7, 3.22, 6.4], [10.44, 4.65, 2.04], [8.44, 8.76, 8.68], [5.83, 7.73, 0.32], [9.55, 3.05, 9.96], [5.69, 2.21, 1.58]], "Si": [[7.66, 3.1, 8.59], [2.9, 6.39, 6.86], [11.28, 3.43, 8.16], [1.59, 2.0, 8.49], [3.58, 3.3, 2.79], [10.8, 0.29, 10.45], [8.29, 7.74, 10.94], [8.61, 4.66, 5.84], [1.02, 0.4, 4.45], [1.04, 7.01, 10.39], [0.57, 6.27, 3.04], [6.32, 0.32, 11.52]], "Y": [[7.66, 9.56, 1.77], [2.51, 2.88, 5.57], [8.16, 0.21, 9.17], [10.29, 2.44, 3.88], [1.97, 11.01, 9.78], [3.02, 6.89, 1.01], [10.83, 8.01, 1.17], [7.73, 9.05, 5.51], [9.06, 6.61, 3.63], [1.03, 8.36, 7.62], [7.02, 0.74, 3.95], [0.01, 5.33, 5.91], [3.8, 1.75, 11.03], [3.69, 5.99, 4.12], [1.2, 8.88, 4.25], [3.81, 8.17, 9.49], [2.59, 4.71, 9.29], [6.82, 4.29, 3.23], [10.17, 11.14, 5.92], [9.1, 1.19, 0.96], [2.48, 10.57, 1.74]]}}, "density": {"method": "The volume that VASP's r²SCAN gave after the learned potential's quench.", "known_error": "Against 31 measured amorphous metals it was 3% high on average, and its root-mean-square error in a change was 9%.", "g_per_cm3": 5.91}}